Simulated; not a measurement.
{"formula": "Bi2NiSnO6", "space_group": "P2_1/c", "property": "band gap and magnetic moments under pressure", "method": {"name": "r²SCAN+U (U = 2.4 eV on Ni), from cells of slightly less and more volume with the shape and atoms relaxed, at 0 K", "program": "dft", "known_error": "In our tests of r²SCAN on nine mostly stiff crystals without moments, the gap's dE/d ln V was on average 1.0 eV from the measured one and its dE/dP 7 meV per GPa, though a soft crystal's error per GPa can be many times that, and those tests say nothing of a magnet's slopes."}, "notes": ["The slopes leave out spin–orbit coupling, which can change them.", "The remaining notes are on the crystal's structure and ground state.", "In our tests on oxides of divalent Mn or Ni, the gap in r²SCAN with a U was mostly too narrow, by up to 1.8 eV.", "With spin–orbit coupling a gap in r²SCAN+U is usually too narrow, so it needn't be nearer the real one than the gap without.", "r²SCAN+U can choose the wrong magnetic order, or give one to a crystal that really has none."], "structure": {"cell": {"a": 5.491, "b": 5.839, "c": 9.589, "beta": 124.41}, "sites": [["Bi", "4e", 0.2409, 0.0483, 0.7507], ["Ni", "2a", 0, 0, 0], ["Sn", "2d", 0.5, 0, 0.5], ["O", "4e", 0.1365, 0.1863, 0.4514], ["O", "4e", 0.2707, 0.6953, 0.4495], ["O", "4e", 0.3621, 0.0346, 0.25]], "relaxed_in": "r²SCAN+U (U = 2.4 eV on Ni)", "starting_structure": "a calculated one from the Alexandria database"}, "values": {"gap_slope_with_pressure_meV_per_GPa": 14.2, "gap_slope_with_log_volume_eV": -2.26, "least_direct_gap_slope_with_log_volume_eV": -2.48, "log_moment_slope_with_log_volume": 0.0, "hydrostatic_bulk_modulus_GPa": 160}, "ground_state": {"method": "r²SCAN+U", "program": "dft", "energy_above_hull_meV_per_atom": 61, "band_gap_eV": 2.98, "band_gap_with_spin_orbit_eV": 2.69, "magnetic_order": "antiferromagnetic"}, "notes_on_the_results": {"notes": ["With 2% less and more volume (steps of 0.02 in ln V), and the shape and atoms relaxed, in the same magnetic order, the pressure changes by +3.35 and −3.03 GPa, which is a bulk modulus of 160 GPa. Each 1% of volume changes a by 0.34%, b by 0.34% and c by 0.34%, and the angles too.", "The r²SCAN+U gap changes by +43 meV when squeezed and by −47 meV when stretched, so dE/d ln V is −2.26 eV and dE/dP is 14.2 meV per GPa.", "The least direct gap changes by +47 meV when squeezed and by −52 meV when stretched, so its dE/d ln V is −2.48 eV and its dE/dP is 15.5 meV per GPa.", "The integral of the spin density's size, which is 0.20 μB per atom, changes by 0.00% when squeezed and by 0.00% when stretched, so d ln m/d ln V is 0.00."]}, "run_times": {"this_property": ["r²SCAN+U relaxation in a fixed cell, 7 runs (20 atoms, 150 k-points, spin-polarised): from 54 s (2 steps) to 96 s (5 steps) on 16 vCPUs (AMD EPYC), summing to 9.1 min.", "r²SCAN+U single point with band energies, 3 runs (20 atoms, 150 k-points, bands at 87 k-points, spin-polarised): 44 to 50 s each on 16 vCPUs (AMD EPYC), summing to 2.4 min.", "Together these used 3.1 vCPU-hours."]}}